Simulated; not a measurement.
{"material": "A free film of tetragonal (P4₂/nmc) Hf0.5Zr0.5O2 with (001) faces, 4 layers of cations thick, at its crystal's own lattice, bare", "series": ["A free film of tetragonal (P4₂/nmc) Hf0.5Zr0.5O2 with (001) faces, at its crystal's own lattice, bare. What changes is the thickness.", "A free film of a compound in the phase tetragonal (P4₂/nmc) with (001) faces, 4 layers of cations thick, at its crystal's own lattice, bare. What changes is the compound.", "A free film of Hf0.5Zr0.5O2 with faces that come from the fluorite cube's {100}, 4 layers of cations thick, at its crystal's own lattice, bare. What changes is the phase and its face.", "A free film of tetragonal (P4₂/nmc) Hf0.5Zr0.5O2 with (001) faces, 4 layers of cations thick, bare. What changes is the strain.", "A free film of tetragonal (P4₂/nmc) Hf0.5Zr0.5O2 with (001) faces, 4 layers of cations thick, at its crystal's own lattice, with both faces ended alike. What changes is the ending."], "method": "Plane-wave PAW DFT in VASP 6.6.1, with static nuclei and a 600 eV cutoff, on a neutral periodic film of Zr4Hf4O16 with 14 Å of vacuum and a dipole correction. It was cut from the crystal's r²SCAN+rVV10 structure (indexed on a cell of 3.580, 3.580 and 5.181 Å at 90.0°, 90.0° and 90.0°), with a face of 5.063 × 5.063 Å at 90.0°. Hf and Zr fill alternate planes, which cross the film. Energies are on a 2×2 k-mesh that is shifted off Γ. Levels are on a 2×2 one with Γ, which can miss a band's edge, and so are HSE06's energies, as differences from r²SCAN+rVV10's. One-shot HSE06 is HSE06's energy and levels on r²SCAN+rVV10's orbitals, without self-consistency. There is no vibrational energy, substrate or electrode. The learned potential PET-MAD, with an electrostatic term of ours, relaxed 149 arrangements of a face on 1 cut between the layers of cations, with the inside held, and then 13 whole films. It also relaxed 5 starts made from the forms that like films take at another thickness or strain, in a smaller cell or in a like compound, or from its own with Hf and Zr exchanged. With steps from PET-MAD, r²SCAN+rVV10 relaxed 2 structures, and this is the lowest that keeps the phase. The others ended -0.18 eV from it. No larger cell was searched, and no other phase unless this film or a like one fell into it. Every atom was free, with no symmetry. The other functionals' values are single points on that structure and on its crystal's. By our own marks, a film keeps its phase if at most a twentieth of its middle layers' bonds break, as few are new, and as vectors they lie within 0.3 Å of the crystal's on average, and keep 40% of the differences between their lengths. A bond that moves by over 1.2 Å counts as broken.", "known_errors": ["r²SCAN+rVV10's bare surface energies, as means over Wulff shapes, against 17 measured on oxides, nearly all by calorimetry on powders: 28% off on average (our mark is 25%), and 7 are too large in size; the changes between them are 79% off (mark 50%), and 37 of 49 go the right way. This missed our marks. The measurements disagree too: monoclinic ZrO2 has 3.45 J/m² by its heat of solution (Radha et al., 2009), and 1.93 by that of adsorbing water (Drazin and Castro, 2015).", "r²SCAN+rVV10's shifts of the outer atoms, against 18 from diffraction on TiO2, Al2O3, MgO and ZnO: 64% off on average (our mark is 40%), and 12 are too large in size; 16 of 18 have the right sign. This missed our marks.", "The crystals' ionisation energies in HSE06, one-shot or self-consistent, against 9 from photoemission on oxides and GaN: 7% off on average (our mark is 10%), and 3 are too large in size; the changes between them are 71% off (mark 50%), and 24 of 27 go the right way. This missed our marks.", "A search with twice the effort, from another seed, found a lower form, by over 0.02 J/m², in 0 of 40 bare films that keep their phase. The largest gain was 0.00 J/m², or 0% of their mean surface energy.", "The records give the forms so found, but a film with no such start may have missed as much.", "In PBEsol, Quantum ESPRESSO's energies for each area differ from VASP's by 1.1% on average, in 82 of our bare films.", "On average over the 306 of our bare Hf0.5Zr0.5O2 films that had both, one-shot HSE06 differs from self-consistent HSE06 by 0.2% in the energy for each area, +0.05 eV (+0.6%) in the ionisation energy and +0.13 eV (+2.4%) in the gap."], "doubts": ["Some of these results are doubtful; see the notes after them."], "thickness_at_the_crystal's_density_nm": 1.04, "r²SCAN+rVV10_phase": "Of the 48 bonds that its middle has as cut, it has broken 0, and it has made 0 new. As vectors they lie 0.12 Å from the crystal's, and have 142% of the differences between their lengths. The coordination there is 5.5. So it keeps its phase. It is only metastable, as another film that was found lies 0.18 eV a cell (22 meV per cation) lower in r²SCAN+rVV10, at the same lattice. Of the 48 bonds that that one's middle has as cut, it has broken 6, and it has made 0 new. As vectors they lie 0.79 Å from the crystal's, and have -166% of the differences between their lengths. The coordination there is 6.0. So it has left its phase, as it was cut. Of the compound's crystals that we calculated, each turned and strained to fit, the nearest to its middle is non-polar orthorhombic (Pbcn), with the atoms a root-mean-square 0.28 Å off, and the next is monoclinic (P2₁/c), at 0.28 Å. That is no close fit.", "energies": {"about": "The film's energy over that of its crystal, for the area of its two faces, so it's their mean.", "surface_energy_J_per_m2": {"r²SCAN+rVV10": 1.682, "r²SCAN": 1.411, "PBEsol": 1.379, "LDA": 1.685, "one-shot HSE06": 1.281, "HSE06": 1.282, "spread_as_percent_of_the_main_value": 24}, "the_compound's_usual_phase": "monoclinic (P2₁/c)", "the_film's_energy_over_that_phase's_crystal_meV_per_cation": {"r²SCAN+rVV10": 767.4, "r²SCAN": 678.2, "PBEsol": 658.1, "LDA": 758.4, "one-shot HSE06": 638.0, "HSE06": 637.2}, "its_own_crystal's_part_of_that_meV_per_cation": {"r²SCAN+rVV10": 94.5, "r²SCAN": 113.7, "PBEsol": 106.7, "LDA": 84.5, "one-shot HSE06": 125.5, "HSE06": 124.3}}, "r²SCAN+rVV10_stress": {"about": "The film's stress beyond its crystal's, as the mean of its two faces. It's positive where a face would shrink, and x is along the cell's first axis.", "surface_stress_N_per_m": {"xx": 1.99, "yy": 2.05, "xy": -6.01}}, "levels_eV": {"the_top's_vacuum_over_the_bottom's": {"r²SCAN+rVV10": 0.0, "r²SCAN": 0.0, "PBEsol": 0.0, "LDA": 0.0, "HSE06": 0.0}, "about_the_edges": "Against the vacuum beside each face. The film's own edges are its last filled and first empty levels, wherever in the film they lie. The crystal's edges are those of the bulk, placed by the mean potential at the middle layers' cations, so they leave out surface states and confinement.", "the_film's_own_edges": {"r²SCAN+rVV10": {"top": {"ionisation_energy": 7.61, "electron_affinity": 3.51}, "bottom": {"ionisation_energy": 7.61, "electron_affinity": 3.51}, "gap": 4.11}, "one-shot HSE06": {"top": {"ionisation_energy": 8.39, "electron_affinity": 3.04}, "bottom": {"ionisation_energy": 8.39, "electron_affinity": 3.04}, "gap": 5.34}, "HSE06": {"top": {"ionisation_energy": 8.34, "electron_affinity": 3.12}, "bottom": {"ionisation_energy": 8.34, "electron_affinity": 3.12}, "gap": 5.23}}, "the_crystal's_edges": {"r²SCAN+rVV10": {"top": {"ionisation_energy": 8.08, "electron_affinity": 3.28}, "bottom": {"ionisation_energy": 8.08, "electron_affinity": 3.28}, "gap": 4.81}, "one-shot HSE06": {"top": {"ionisation_energy": 8.8, "electron_affinity": 2.76}, "bottom": {"ionisation_energy": 8.8, "electron_affinity": 2.76}, "gap": 6.03}, "HSE06": {"top": {"ionisation_energy": 8.81, "electron_affinity": 2.87}, "bottom": {"ionisation_energy": 8.81, "electron_affinity": 2.87}, "gap": 5.94}}}, "r²SCAN+rVV10_structure": {"about": "Coordinations are Hoppe's effective ones, with their weighted bond lengths. An anion's charge is Bader's, with its hydrogens'. A face's anions are those down to 1.2 Å under its outer layer of cations.", "space_group_within_0.05_A": "Pc", "its_cut_leaves_two_like_faces": true, "the_crystal": {"coordination": 6.7, "bond_A": 2.15, "bader_charge_e": 2.68, "anions": ["8 O on 4 cations at 2.22 Å, -1.34 e"]}, "layers_of_cations_from_the_top": {"coordination": [4.6, 5.5, 5.5, 4.6], "bond_A": [2.046, 2.097, 2.097, 2.046], "bader_charge_e": [2.6, 2.66, 2.66, 2.6]}, "spacings_between_them_A": [2.643, 2.633, 2.643], "their_changes_from_the_crystal's_percent": [2.0, 1.6, 2.0], "each_face's_anions_and_any_foreign_ones_inside": {"top": ["2 O on 2 cations at 2.02 Å, -1.27 e", "2 O on 4 cations at 2.25 Å, -1.33 e"], "bottom": ["2 O on 2 cations at 2.02 Å, -1.27 e", "2 O on 4 cations at 2.25 Å, -1.33 e"]}, "cell_A": [[5.063, 0.0, 0.0], [0.0, 5.063, 0.0], [0.0, 0.0, 23.8]], "fractional_positions": {"O": "0.2320 0.7682 0.7057; 0.7399 0.2576 0.7056; 0.7324 0.7559 0.6275; 0.2404 0.2685 0.6273; 0.2253 0.7716 0.5957; 0.7490 0.2506 0.5954; 0.7354 0.7523 0.5145; 0.2373 0.2639 0.5142; 0.2374 0.7642 0.4859; 0.7352 0.2525 0.4856; 0.7477 0.7525 0.4046; 0.2236 0.2737 0.4044; 0.2383 0.7712 0.3728; 0.7299 0.2586 0.3725; 0.7374 0.7603 0.2944; 0.2294 0.2709 0.2943", "Zr": "0.4854 0.5131 0.6688; 0.4883 0.0098 0.5550; 0.4885 0.5100 0.4450; 0.4828 0.0161 0.3311", "Hf": "0.9858 0.0129 0.6639; 0.9889 0.5101 0.5557; 0.9893 0.0104 0.4444; 0.9833 0.5157 0.3362"}}, "notes_on_the_results": {"doubts": ["No barrier towards the lower film was calculated, so this one may only rest on a shoulder on the way there."]}, "run_times": ["a crystal's r²SCAN+rVV10 relaxation in VASP, with steps from PET-MAD, 6 runs (12 to 24 atoms): 246 to 776 s each on 16 vCPUs (AMD EPYC, Intel Xeon).", "a search of the faces with the learned potential PET-MAD, 2 runs (24 atoms): 130 to 225 s each on 16 vCPUs (Intel Xeon).", "a film's r²SCAN+rVV10 relaxation in VASP, with steps from PET-MAD, 2 runs (24 atoms): 211 to 444 s each on 16 vCPUs (AMD EPYC).", "relaxations with the learned potential PET-MAD, 2 runs (24 atoms): 45 to 54 s each on 8 vCPUs (AMD EPYC, Intel Xeon).", "a film's single points in VASP, in r²SCAN+rVV10, r²SCAN, PBEsol and the LDA, with Bader's charges by critic2 (24 atoms): 336 s on 16 vCPUs (AMD EPYC).", "a film's one-shot HSE06 single point in VASP, after one in r²SCAN+rVV10 (24 atoms): 180 s on 16 vCPUs (AMD EPYC).", "a film's HSE06 single point in VASP, after one in r²SCAN+rVV10 (24 atoms): 1,177 s on 16 vCPUs (Intel Xeon).", "a crystal's single points in VASP, in r²SCAN+rVV10, r²SCAN, PBEsol and the LDA, with Bader's charges by critic2 (12 atoms): 248 s on 8 vCPUs (AMD EPYC).", "a crystal's one-shot HSE06 single point in VASP, after one in r²SCAN+rVV10, 3 runs (12 atoms): 81 to 210 s each on 8 vCPUs (AMD EPYC, Intel Xeon).", "a crystal's HSE06 single point in VASP, after one in r²SCAN+rVV10 (12 atoms): 675 s on 16 vCPUs (Intel Xeon).", "a crystal's single points in VASP, in r²SCAN+rVV10, r²SCAN, PBEsol and the LDA, with Bader's charges by critic2, 2 runs (12 atoms): 173 to 322 s each on 16 vCPUs (AMD EPYC).", "a crystal's HSE06 single point in VASP, after one in r²SCAN+rVV10, 2 runs (12 atoms): 929 to 1,225 s each on 32 vCPUs (AMD EPYC)."]}